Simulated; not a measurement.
{"material": "Im-3m Fe(111) on Cmcm ScSi(010)", "family": "joints between two conductors", "design": {"substrate": "ScSi", "film": "Fe", "fit": 1}, "method": "One abrupt interface between two stoichiometric slabs in vacuum, at 0 K, with the film strained to the substrate. Indices are on the axes of each space group's standard setting. Each crystal was relaxed beforehand in r²SCAN+rVV10 in VASP. The learned potential PET-MAD ranked its faces and endings, and with D3 chose the arrangement, and but for magnetic metals and some other magnets set the film's thinning and inner displacements and each slab's far face, which DFT holds as they are. r²SCAN+rVV10 in our DFT code (PAW, 480 eV, dipole correction) relaxed up to 6 Å on each side of the interface, and the same atoms of each slab alone, for up to three pairs of endings. The values are those of the pair with the highest work of separation less the cost of its two cuts, which is the potential's less what the bare slabs gain in DFT.", "check_against_measurements": {"summary": "The works were compared with published values for 30 pairs. The 6 pairs of solid elements, whose values rest on estimated surface energies, were 0.27 J/m² off (root mean square), but the 24 of a metal on a carbide, nitride or boride, mostly measured as liquid drops and then raised by 28% (the median by which the solid metals' calculated surface energies exceed their liquids' measured surface tensions), were 1.3 J/m² too high on average, and their differences hardly beat predicting none (1.15 against 1.26 J/m²). The work functions of 41 faces, nearly all of elements, were 0.31 eV off, and 0.11 eV too low on average. Works between other compounds, and the distance, are unchecked. About a fifth of the library was added after this comparison: most of its magnets, ordered alloys and semimetals, every crystal of over 24 atoms, and those with Pr, Nd or a noble gas.", "properties": {"work of separation": {"bar": "missed, with an error in a change of 1.18 J/m², against a bar of 0.45 and 1.44 for predicting no change", "least_change_taken_as_resolved": "1.45 J/m²"}, "contact potential": {"bar": "missed, with an error in a change of 0.41 eV, against a bar of 0.30 and 0.82 for predicting no change", "least_change_taken_as_resolved": "0.45 eV"}}}, "warnings": ["Nothing tests how far the two crystals would react in time, or whether this interface could be grown. Other faces, endings or oxygen contents can give very different values."], "substrate": {"formula": "ScSi", "space_group": "Cmcm", "lattice_lengths_A": [3.986, 9.885, 3.663], "face": "(010)", "cells_in_the_ending": 1, "outer_planes_before_relaxing": "Sc, Si at 0.6 Å, Si at 2.2 Å, Sc at 2.8 Å", "on_the_relaxed_bare_face": "each element's outermost atom lies at a depth of 0.0 Å for Sc and 0.4 Å for Si", "bare_work_function_eV": 2.68}, "film": {"formula": "Fe", "space_group": "Im-3m", "lattice_lengths_A": [2.855, 2.855, 2.855], "face": "(111)", "cells_in_the_ending": 1, "outer_planes_before_relaxing": "Fe, Fe at 0.8 Å, Fe at 1.6 Å, Fe at 2.5 Å", "note": "The lattice lengths are the unstrained crystal's, and the bare levels the strained film's.", "bare_work_function_eV": 3.9}, "fit": "2 cells of Fe(111) on 2 of ScSi(010), with [10-1] along [100], in 29.2 Å² and 52 atoms; the film is strained by +4.8% and −1.3% in the plane and −1.9% along its normal", "values": {"work_of_separation_J_per_m2": 3.13, "shortest_distance_across_A": 2.36, "contact_potential_eV": 1.22}, "standard_errors": {}, "definitions": {"work_of_separation_J_per_m2": "The energy to part the interface into two relaxed slabs, with the film still strained.", "shortest_distance_across_A": "The shortest distance between an atom of the substrate and one of the film.", "contact_potential_eV": "The film's work function less the substrate's, on the bare faces that join."}, "search": ["the learned potential PET-MAD, with D3's dispersion, relaxed 32 placings, and has a work of separation of 4.17 J/m² for this one", "ScSi ends, before relaxing and in one cell of its face, in Sc, Si at 0.6 Å, Si at 2.2 Å, Sc at 2.8 Å", "the potential has no spin, and was given Cr in place of Fe", "in the search, ferromagnetic Fe kept its bulk's structure throughout"], "other_endings": [], "bonding": "shortest distance across 2.36 Å (Fe–Si, the film's atom first); contacts within 1.17 times their covalent radii and 0.7 Å of both atoms' shortest: Fe–Si 13.7 per nm² at 2.36–2.59 Å, Fe–Sc 27.4 per nm² at 2.54–3.01 Å", "structure": {"cell_A": [[0.0, 3.986, 0.0], [-7.326, 0.0, 0.0], [0.0, 0.0, 38.4]], "symbols": "Sc Si Si Sc Sc Si Si Sc Sc Si Si Sc Sc Si Si Sc Sc Si Si Sc Sc Si Si Sc Fe Fe Fe Fe Fe Fe Fe Fe Fe Fe Fe Fe Fe Fe Fe Fe Fe Fe Fe Fe Fe Fe Fe Fe Fe Fe Fe Fe", "substrate_atoms": 24, "positions_from_the_learned_potential_A": [[-2.75, 0.0, 6.94], [-0.92, 2.0, 7.39], [-2.75, 1.99, 8.98], [-0.92, 0.0, 9.58], [-2.75, 1.99, 11.73], [-0.92, 0.0, 12.31], [-2.75, 0.0, 13.91], [-0.92, 1.99, 14.48], [-2.8, 0.0, 16.68], [-1.02, 1.99, 17.18], [-2.87, 2.0, 19.45], [-0.81, 0.0, 19.2], [-6.42, 0.0, 6.94], [-4.58, 2.0, 7.39], [-6.42, 1.99, 8.98], [-4.58, 0.0, 9.58], [-6.41, 1.99, 11.73], [-4.58, 0.0, 12.31], [-6.41, 0.0, 13.91], [-4.58, 1.99, 14.48], [-6.41, 0.0, 16.59], [-4.51, 2.0, 17.33], [-6.48, 1.99, 18.59], [-4.93, 0.0, 19.53], [-3.96, 1.99, 31.46], [-6.4, 1.99, 30.66], [-5.18, 0.0, 29.85], [-3.96, 1.99, 29.04], [-6.4, 1.99, 28.23], [-5.18, 0.0, 27.42], [-3.96, 1.99, 26.61], [-6.4, 1.99, 25.8], [-5.18, 0.0, 25.0], [-3.96, 1.99, 24.19], [-6.4, 1.99, 23.38], [-5.18, 0.0, 22.57], [-3.96, 1.99, 21.76], [-6.4, 1.99, 20.95], [-0.29, 0.0, 31.46], [-2.73, 0.0, 30.66], [-1.51, 1.99, 29.85], [-0.29, 0.0, 29.04], [-2.73, 0.0, 28.23], [-1.51, 1.99, 27.42], [-0.29, 0.0, 26.61], [-2.73, 0.0, 25.8], [-1.51, 1.99, 25.0], [-0.29, 0.0, 24.19], [-2.73, 0.0, 23.38], [-1.51, 1.99, 22.57], [-0.29, 0.0, 21.76], [-2.73, 0.0, 20.95]], "relaxed_positions_A": [[-2.75, 0.0, 6.94], [-0.92, 2.0, 7.39], [-2.75, 1.99, 8.98], [-0.92, 0.0, 9.58], [-2.75, 1.99, 11.73], [-0.92, 0.0, 12.31], [-2.75, 0.0, 13.91], [-0.92, 1.99, 14.48], [-2.79, 0.0, 16.68], [-1.01, 1.99, 17.22], [-2.84, 1.99, 19.37], [-0.81, 0.0, 19.3], [-6.42, 0.0, 6.94], [-4.58, 2.0, 7.39], [-6.42, 1.99, 8.98], [-4.58, 0.0, 9.58], [-6.41, 1.99, 11.73], [-4.58, 0.0, 12.31], [-6.41, 0.0, 13.91], [-4.58, 1.99, 14.48], [-6.41, 0.0, 16.63], [-4.5, 1.99, 17.36], [-6.46, 1.99, 18.65], [-4.87, -0.0, 19.56], [-4.01, 1.99, 31.42], [-6.45, 1.99, 30.62], [-5.23, -0.0, 29.81], [-4.01, 1.99, 29.0], [-6.45, 1.99, 28.19], [-5.23, -0.0, 27.38], [-4.01, 1.99, 26.57], [-6.43, 1.99, 25.77], [-5.19, -0.0, 24.95], [-3.96, 1.99, 24.12], [-6.38, 1.99, 23.35], [-5.14, -0.0, 22.45], [-3.96, 1.99, 21.63], [-6.44, 1.99, 21.01], [-0.35, -0.0, 31.42], [-2.79, -0.0, 30.62], [-1.57, 1.99, 29.81], [-0.35, -0.0, 29.0], [-2.79, -0.0, 28.19], [-1.57, 1.99, 27.38], [-0.35, -0.0, 26.57], [-2.77, -0.0, 25.76], [-1.54, 1.99, 24.93], [-0.3, -0.0, 24.16], [-2.73, -0.0, 23.33], [-1.51, 1.99, 22.34], [-0.22, -0.0, 21.81], [-2.68, -0.0, 21.01]], "largest_force_eV_per_A": 0.07}, "run_times": ["structure search with the learned potential PET-MAD and D3 (52 atoms): 81 s on 16 vCPUs (AMD EPYC).", "r²SCAN+rVV10 relaxation of a slab in our DFT code, 3 runs (24 to 52 atoms): 34 to 810 s each on 16 vCPUs (AMD EPYC, Intel Xeon).", "r²SCAN+rVV10 single point of a slab in our DFT code, 3 runs (24 to 52 atoms): 17 to 249 s each on 16 vCPUs (AMD EPYC, Intel Xeon)."]}